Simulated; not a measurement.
{"formula": "Sc2O3", "space_group": "Ia-3", "property": "the elastic constants, and the bulk, shear and Young's moduli", "method": {"name": "small strains, starting from the crystal as relaxed in rev-vdW-DF2", "program": "VASP 6.6.1", "run_in": "rev-vdW-DF2", "as_run": ["VASP strained the relaxed crystal, in rev-vdW-DF2."], "in_general": "The cell is strained slightly along each independent direction, its atoms are relaxed, and the elastic constants are read from the stresses, in the ground state's own method and magnetic order. The moduli are Hill's means for a dense polycrystal at 0 K. They say how a perfect crystal gives at first, and nothing of when it yields or breaks. Our DFT code, VASP or ABINIT gives the forces and stresses, and our own scripts fit the constants to them. Outside our DFT code they also relax the atoms, and they correct VASP's stress for its cutoff."}, "notes": ["VASP strained the relaxed crystal, in rev-vdW-DF2."], "structure": {"cell": {"a": 9.84}, "sites": [["Sc", "8a", 0, 0, 0], ["Sc", "24d", 0.286, 0, 0.25], ["O", "48e", 0.0954, 0.1417, 0.631]], "relaxed_in": "rev-vdW-DF2", "starting_structure": "a measured one from the Crystallography Open Database"}, "values": {"bulk_modulus_in_GPa": 174, "shear_modulus_in_GPa": 82, "Young's_modulus_in_GPa": 213}, "notes_on_the_results": {"notes": ["Elastic constants in GPa (atoms relaxed under strains of about 1%): C₁₁ = 274, C₁₂ = 125, C₄₄ = 87.6.", "A polycrystal, by Hill's mean: bulk modulus 174 GPa, shear modulus 82.0 GPa, Young's modulus 213 GPa, Poisson's ratio 0.30."]}, "run_times": {"this_calculation": ["The learned potential PET-OMat, finite-difference Hessian to precondition DFT's relaxation, 3 runs (40 atoms): 13 to 19 s each on 4 vCPUs (AMD EPYC), summing to 47 s.", "VASP, rev-vdW-DF2 relaxation in a fixed cell for the elastic constants, 3 runs (40 atoms, 4×4×4 k-mesh): from 5.6 min (1 step) to 31 min (3 steps) on 32 vCPUs (AMD EPYC), summing to 65 min.", "Together these used 35 vCPU-hours."]}}